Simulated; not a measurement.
{"formula": "BaSr2S3", "space_group": "P-3m1", "property": "Bader charges", "method": {"name": "r²SCAN+rVV10, with Bader's analysis of the density", "program": "our DFT code", "known_error": "In our tests on over 100 crystals, our DFT code's and VASP's mean charges of an element differed by 0.01 e in the median, and by about 0.3 e at most, in perchlorates, where our DFT code's match a calculation with all the electrons."}, "notes": ["A Bader charge is not an oxidation state: in a salt it's usually smaller, and in an alloy it also counts how the atoms share the space.", "Our own script averages the atoms' charges, and gives any maximum of the density on a bond between two like atoms of a non-metal or metalloid to those atoms.", "The remaining notes are on the crystal's structure and ground state.", "The gap in r²SCAN+rVV10 is typically 20 to 30% too narrow, by our tests."], "structure": {"cell": {"a": 4.338, "c": 10.658}, "sites": [["Ba", "1a", 0, 0, 0], ["Sr", "2d", "1/3", "2/3", 0.3396], ["S", "1b", 0, 0, 0.5], ["S", "2d", "1/3", "2/3", 0.8206]], "relaxed_in": "r²SCAN+rVV10", "starting_structure": "a calculated one from the Open Quantum Materials Database"}, "values": {"mean_charges_e": {"Ba": 1.45, "Sr": 1.53, "S": -1.5}, "mean_basin_volumes_Å3": {"Ba": 26.8, "Sr": 19.2, "S": 36.2}}, "ground_state": {"method": "r²SCAN+rVV10", "program": "our DFT code", "energy_above_hull_meV_per_atom": 12, "magnetic_order": "none"}, "run_times": {"this_property": ["Our DFT code, r²SCAN+rVV10 single point with Bader charges (6 atoms, 243 k-points): 9 s on 4 vCPUs (AMD EPYC)."]}}